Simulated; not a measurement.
{"formula": "Cr2CoIr9", "space_group": "P4/mmm", "property": "orbital make-up of the electronic states", "method": {"name": "r²SCAN, with Löwdin's projections of the states", "program": "our DFT code", "known_error": "In our tests on 61 crystals, our DFT code and VASP agreed within 0.05 eV on a centre and 1 point on a share nine times in ten, but another choice of orbitals often changes a share by 10 to 60% of itself, and typically moves a centre by 0.1 eV, or by 0.3 for an early metal's d and 0.7 for a metal's p."}, "notes": ["Our DFT code projects the states on free atoms' orbitals, made orthogonal by Löwdin's method, and our own script averages over energy, so counts and shares are approximate.", "A shell's centre is the mean energy of the middle 80% of its filled states, over all its element's atoms, and its marks are the means around their 10% and 90% points. Its count includes its share of the bonds, so a formally empty shell has one too.", "Energies are from the Fermi level, and states are counted down to −12 eV, or −17 for Cr 3d. A shell may have gaps between its marks, so its centre is a mean and needn't be a level. Weight in a distant band can pull a mark far out, and the centre too.", "Densities of states are of both spins, and are converged to about 5%, except beside narrow peaks and in dips. Those at the Fermi level are averaged over about 0.1 eV, so beside a steep edge they take in its tail.", "The rest of the states lies in shells that aren't named, such as most elements' outer s, or in no orbital, as between the atoms. Most metals' empty p shells aren't projected on, so their neighbours' counts and shares take in part of that weight.", "These states are calculated without spin–orbit coupling, which would split Ir 5d.", "The remaining notes are on the crystal's structure and ground state.", "r²SCAN puts the magnetic metals Cr, Fe and Co too low in energy beside many of their compounds, so one that has been made can seem unstable, most of all where that element is among its competing phases.", "r²SCAN can give a metal moments that are too large, or that the real one lacks, and can choose the wrong order."], "values": {"filled_shells": {"Cr 3d": {"electrons_per_atom": 5.0, "centre_eV": -2.51, "lower_mark_eV": -5.8, "upper_mark_eV": -0.6}, "Co 3d": {"electrons_per_atom": 7.7, "centre_eV": -2.61, "lower_mark_eV": -5.1, "upper_mark_eV": -0.6}, "Ir 5d": {"electrons_per_atom": 7.9, "centre_eV": -3.71, "lower_mark_eV": -6.4, "upper_mark_eV": -0.9}}, "states_at_the_fermi_level_per_eV_per_atom": 0.87, "mean_states_per_eV_per_atom_in_ranges_from_the_fermi_level": {"−1.5 to 0 eV": 1.08, "−0.3 to 0 eV": 0.82, "0 to 0.3 eV": 0.8, "0 to 1.5 eV": 0.87}, "shares_at_the_fermi_level_percent": {"Ir 5d": 65, "Cr 3d": 15, "Co 3d": 11, "the rest": 9}, "states_at_the_fermi_level_per_eV_per_atom_of_its_element": {"Cr 3d": 0.81, "Co 3d": 1.12, "Ir 5d": 0.76}}, "structure": {"cell": {"a": 3.799, "c": 11.399}, "sites": [["Cr", "2g", 0, 0, 0.3324], ["Co", "1a", 0, 0, 0], ["Ir", "1c", 0.5, 0.5, 0], ["Ir", "2e", 0, 0.5, 0.5], ["Ir", "2h", 0.5, 0.5, 0.3329], ["Ir", "4i", 0, 0.5, 0.1662]], "relaxed_in": "r²SCAN", "starting_structure": "a calculated one from the Alexandria database"}, "ground_state": {"method": "r²SCAN", "program": "our DFT code", "energy_above_hull_meV_per_atom": 27, "magnetic_order": "ferrimagnetic"}, "notes_on_the_results": {"notes": ["Within 1.5 eV of the Fermi level the density of states, per eV and atom and averaged over about 0.1 eV, is highest (1.36) at −1.25 eV. Within 1.5 eV of the Fermi level it is lowest (0.73) at the upper end of that range."]}, "run_times": {"this_property": ["Our DFT code, r²SCAN single point with density of states (12 atoms, 243 k-points, 1,734-point k-mesh for the density of states, spin-polarised): 82 s on 16 vCPUs (Intel Xeon)."]}}